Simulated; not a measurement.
{"formula": "Mg2CuSi2", "space_group": "C2/m", "property": "relaxed structure and formation energy", "method": {"name": "r²SCAN", "program": "dft", "known_error": "On alloys and other crystals with few anions or none in our tests, it missed measured formation enthalpies by 0.05 eV per atom and volumes by 1.5% on average. Its competing phases and elements may have used any of our builds. Put on one zero, their energies agreed within 0.13 meV per atom in nine of ten, but about one magnetic run in fifty ended in another state."}, "notes": ["A learned potential took the relaxation's first steps, and DFT finished it. No distortion of lower symmetry was looked for, except any that an order of spins or orbitals brings, so the crystal may be unstable against one.", "The hull is built from a list of measured and predicted phases of these elements, in the same method. Most of those were relaxed by a learned potential and then loosely by DFT, which in a few left the potential's cell as it was.", "In our tests the cohesive energies of 22 transition metals missed by 0.4 eV per atom on average, and a compound carries its elements' errors in proportion.", "The states at the Fermi level are averaged over about 0.1 eV.", "A label such as Mg1 counts that element's sites, in the structure's order.", "The formation energy is relative to hcp Mg, fcc Cu and diamond Si.", "Our list of phases has no other structure of this formula, so none was compared."], "structure": {"cell": {"a": 9.645, "b": 4.043, "c": 9.57, "beta": 117.76}, "sites": [["Mg", "4i", 0.0051, 0, 0.3257], ["Mg", "4i", 0.1912, 0, 0.1078], ["Cu", "4i", 0.2754, 0, 0.6465], ["Si", "4i", 0.3631, 0, 0.4371], ["Si", "4i", 0.482, 0, 0.115]], "relaxed_in": "r²SCAN", "before_relaxation": {"source": "a calculated one from the Alexandria database", "space_group": "C2/m", "cell": {"a": 9.737, "b": 4.077, "c": 9.599, "beta": 118.05}, "sites": [["Mg", "4i", 0.0019, 0, 0.3231], ["Mg", "4i", 0.1911, 0, 0.1058], ["Cu", "4i", 0.2763, 0, 0.6456], ["Si", "4i", 0.3633, 0, 0.4366], ["Si", "4i", 0.4803, 0, 0.1144]]}}, "values": {"formation_energy_eV_per_atom": -0.121, "energy_above_hull_meV_per_atom": 57, "cohesive_energy_eV_per_atom": 3.45, "band_gap_eV": 0.0, "states_at_fermi_level_per_eV_per_atom": 0.23, "unenhanced_sommerfeld_coefficient_mJ_per_K2_per_mol_of_atoms": 0.55, "density_g_per_cm3": 3.39, "volume_Å3_per_atom": 16.51, "magnetic_order": "none", "dimensions_of_bonding": 3, "is_polar": false, "nearest_neighbours_Å": {"Si–Si": 2.34, "Cu–Si": 2.35, "Mg–Si": 2.77}, "neighbours": {"Mg1": "7 Si at 2.79 to 3.10 Å, 4 Cu (1 at 2.84, 2 at 2.85 and 1 at 2.96 Å) and 4 Mg (1 at 3.32, 1 at 3.38 and 2 at 3.42 Å)", "Mg2": "6 Si at 2.77 to 2.88 Å, 2 Cu at 3.00 Å and 6 Mg at 3.28 to 3.44 Å", "Cu": "4 Si (2 at 2.35, 1 at 2.39 and 1 at 2.51 Å) and 6 Mg at 2.84 to 3.00 Å", "Si1": "1 Si at 2.34 Å, 3 Cu (2 at 2.35 and 1 at 2.51 Å) and 6 Mg at 2.80 to 3.10 Å", "Si2": "1 Si at 2.38 Å, 1 Cu at 2.39 Å (Si–Si–Cu 113°) and 7 Mg at 2.77 to 2.88 Å"}, "shortest_distances_of_other_pairs_Å": {"Cu–Cu": 3.3}, "lowest_mixture_of_other_formulas": [{"formula": "Mg2Si", "space_group": "Fm-3m", "share_of_atoms": 0.4, "formation_energy_eV_per_atom": -0.204, "structure_is_from": "the Materials Project"}, {"formula": "Mg2Cu3Si", "space_group": "P6_3/mmc", "share_of_atoms": 0.4, "formation_energy_eV_per_atom": -0.241, "structure_is_from": "the Materials Project"}, {"formula": "Si", "share_of_atoms": 0.2}], "energy_above_that_mixture_meV_per_atom": 57}, "notes_on_the_results": {"notes": ["The relaxed crystal is itself among the listed phases, one from Alexandria.", "No moments survive from a start with parallel spins."]}, "run_times": {"relaxation_and_ground_state": ["The learned potential PET-MAD, first guess at the structure, which DFT may not use (10 atoms): 10 s on 4 vCPUs (AMD EPYC).", "r²SCAN single point, 2 runs (10 atoms): 10 s (240 k-points, light settings) and 12 s (64 k-points, spin-polarised) on 4 vCPUs (AMD EPYC).", "r²SCAN single point, 2 runs (10 atoms): 8 s (540 k-points) and 9 s (240 k-points, spin-polarised, light settings) on 16 vCPUs (AMD EPYC).", "r²SCAN relaxation, 2 runs (10 atoms): 11 s (240 k-points, 5 steps) and 14 s (540 k-points, 6 steps) on 16 vCPUs (AMD EPYC).", "r²SCAN single point with band energies (10 atoms, 288 k-points, bands at 432 k-points): 11 s on 16 vCPUs (AMD EPYC).", "Together these used 16 vCPU-minutes."]}}